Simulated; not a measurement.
{"formula": "Ra2BiAmO6", "space_group": "C2/m", "property": "band gap", "method": {"name": "HSE06, without phonons or spin–orbit coupling", "program": "our DFT code", "known_error": "We have no test on such magnets, and in our tests on four magnetic dioxides of actinides HSE06 missed the measured gap by 0.3 eV on average."}, "notes": ["Whether the gap is direct is judged in the zone of the magnetic cell, which is twice as large as the crystal's primitive cell and folds its bands.", "With americium this gap may depend on the code: in our one test, of its diiodide, VASP's was 0.4 eV narrower than our DFT code's.", "Spin–orbit coupling, which is left out, splits a partly filled f shell, and may change this gap markedly.", "The remaining notes are on the crystal's structure and ground state.", "Nearly all the compounds of Am and Ra from which the hull is built are copies of like elements' compounds, so a missing competing phase is likelier than usual.", "A partly filled 5f shell has several states in r²SCAN, and a calculation can end in one that is up to 0.1 eV per atom above the lowest, with another gap and another ranking of the magnetic orders. In our tests against measurement, r²SCAN bound trivalent americium too weakly, by about 0.8 eV for each Am atom, and tetravalent by 0.4. So it can make americium divalent where it really isn't.", "The ground state's moments on americium are the spins alone, without the orbital moments that spin–orbit coupling brings. In trivalent americium, the usual kind, the orbital moment cancels the spin, so americium may really have no moment.", "r²SCAN puts the filled 5f levels of americium too high and the empty ones too low, so the real gap may be much wider than r²SCAN's, as it was by 1.5 to 2 eV in our tests of three dioxides.", "r²SCAN can choose the wrong magnetic order, or give one to a crystal that really has none."], "caution": "The crystal's structure or ground state is in some doubt; see the notes after the results.", "structure": {"cell": {"a": 10.837, "b": 6.245, "c": 6.279, "beta": 125.47}, "sites": [["Ra", "4i", 0.2498, 0, 0.752], ["Bi", "2a", 0, 0, 0], ["Am", "2d", 0, 0.5, 0.5], ["O", "4i", 0.2582, 0, 0.3024], ["O", "8j", 0.024, 0.2573, 0.7654]], "relaxed_in": "r²SCAN", "starting_structure": "a guess, made by putting other elements into another crystal's structure, with its cell estimated from like compounds, by learned potentials and a fit to DFT's volumes"}, "values": {"band_gap_eV": 1.38, "gap_type": "indirect", "least_direct_gap_eV": 1.47, "band_gap_with_spin_orbit_eV": null}, "ground_state": {"method": "r²SCAN", "program": "our DFT code", "energy_above_hull_meV_per_atom": 0, "band_gap_eV": 0.93, "band_gap_with_spin_orbit_eV": 0.91, "magnetic_order": "antiferromagnetic"}, "notes_on_the_results": {"notes": ["HSE06 with spin–orbit coupling isn't set up here for magnets. The change that the coupling makes in r²SCAN would leave a gap of 1.36 eV, but what it does to this partly filled shell there needn't hold in HSE06.", "The remaining notes are on the crystal's structure and ground state.", "One compound that might be among its lowest competing phases, Ra₁₀Bi₉AmO₃₀ (structure by analogy, space group P-1, with 50 atoms in its primitive cell), went uncalculated, so the energy above the hull may be too low."]}, "run_times": {"this_property": ["Our DFT code, HSE06 single point with band energies, 2 runs (20 atoms, 18 k-points, bands at 5 k-points, spin-polarised): 7.3 to 16 min each on 32 vCPUs (Intel Xeon).", "Our DFT code, PBEsol+U single point, 2 runs (20 atoms, 9 k-points, spin-polarised): 15 to 32 s each on 4 vCPUs (Intel Xeon).", "Our DFT code, PBEsol+U search for the lowest filling of the orbitals (20 atoms, 9 k-points, spin-polarised, light settings): 98 s on 4 vCPUs (Intel Xeon).", "Together these used 13 vCPU-hours."]}}